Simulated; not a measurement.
{"material": "amorphous SiO₂/largely crystalline HfO₂ with an oxide layer of 75% Al and 25% Sr", "family": "dipole layers between amorphous silica and largely crystalline hafnia", "design": {"dopant": "Al", "codopant": "Sr", "share": 25}, "added_cations_1e14_per_cm2": {"Al": 5.44, "Sr": 1.81}, "method": "Learned potentials made this structure. NEP89 quenched the two films, and PET-MAD relaxed them, and then, with every mass set to 25 u, melted the middle of the stack at 5000 K, held it at 3200 K for 4.5 ps, cooled it to 1400 K in 9 ps and then to 100 K, and relaxed it. r²SCAN at 500 eV (PAW, Γ point, dipole correction) then relaxed it for up to 12 steps, towards 0.12 eV/Å. Atoms tagged 0 stayed where the potentials put them, and those tagged 2 moved as one body. The undoped stacks' and crystalline oxides' values were calculated beforehand in the DFT code, with the same PAW files. A threshold shift is the vacuum step of a blank, which is the same stack with a layer of HfO₂, less this stack's.", "check_against_measurements": "This method missed its check: for six elements, differences between mean shifts were 0.32 V off, where 0.25 was allowed and predicting no change gives 0.44. That supports a large change's direction, and not its size. The other quantities are unchecked. Measured with Al alone, in other stacks: +40 mV for each 10¹⁴/cm² (Suarez-Segovia et al., IEEE Electron Device Letters), and +0.12 V for 0.56 nm of its oxide (Zheng et al., IEEE Transactions on Electron Devices, 2022). Measured with Sr alone, in other stacks: the most negative of five caps of unknown dose (Kirsch et al., Applied Physics Letters, 2008), whose shifts were 0.25 to 0.6 V in size (Sivasubramani et al., VLSI Symposium 2007).", "limits": "There is no silicon channel, gate metal or fixed charge, and the layer was put at the interface by hand. The potentials have no explicit long-range electrostatics. PET-MAD's energies favour large dipoles more than r²SCAN's do, so it probably exaggerates differences between layers. The slab's free faces can set its gap. The melt's height is fixed by an assumed volume for each oxide, which the added thickness mostly repeats.", "note": "This is one small glass. Its step scatters from glass to glass by 0.6 to 1.2 V, depending on the layer, so only the mean of many is a prediction. A state's shares are as the DFT code divides it among the atoms, and another division would give other shares.", "zero_of_the_shifts": "The blank only adds HfO₂ to HfO₂, which should shift nothing, yet its vacuum step lies 0.26 ± 0.05 V from that of the stack with no layer, for an unknown cause. So the zero of these shifts is unsure by about that much, and those from the blank were mostly more negative than the measured ones. This layer's mean shift is negative from the blank and positive from the stack with no layer, so the calculation doesn't show which way it moves a threshold.", "threshold_shift_of_all_cells_V": {"mean": -0.218, "standard_error": 0.081, "cells": 128, "mean_from_the_stack_with_no_layer": 0.046}, "r2SCAN": {"vacuum_step_hafnia_less_silica_eV": -2.112, "slab_gap_eV": 3.643, "highest_filled_state_shares": {"Si": 0.05, "O": 0.94, "Hf": 0.0, "Al": 0.0, "Sr": 0.01}, "lowest_empty_state_shares": {"Si": 0.0, "O": 0.39, "Hf": 0.61, "Al": 0.0, "Sr": 0.0}, "threshold_shift_V": 0.18, "largest_force_left_eV_per_angstrom": 0.069, "dopants": {"Al": {"effective_coordination_number": 4.26, "oxygen_bond_angstrom": 1.812, "share_of_its_oxygens_on_Si": 0.35, "share_of_its_oxygens_on_Hf": 0.73}, "Sr": {"effective_coordination_number": 4.26, "oxygen_bond_angstrom": 2.48, "share_of_its_oxygens_on_Si": 0.71, "share_of_its_oxygens_on_Hf": 0.43}}, "Si_O_Si_bridges": 40, "oxygens_on_one_Si": 16, "O_O_bonds": 0}, "structure_from_the_learned_potentials": {"cell_angstrom": [10.5, 10.5, 29.0], "elements": "Si O O O O Si Si O O O Si O Si O O Si Si O Si Si O O O O O O O Si O O Si O O O O O O O Si O Si Si O O Si O Si O O O O Si O O O O Si O O O Si O O Si O O Si O O Si Si Si O Hf Hf O O O O O O O O Hf O Hf O O O O O Hf O Hf O Hf O O O O O Hf Hf O O Hf Hf O O O O O Hf Hf O O O O Hf Hf O O O O Hf Hf O O O O Hf Hf O O Hf Hf O Hf Hf O O O Hf O O O Al Sr O Sr O Al O Al O O Al O O O O Al Al", "tags": "0000010110110111001010101011001011000011011001010110110111100001101001002212221211111122212121211221211122121112221111221221121112222221122122111111111111111111111", "positions_angstrom": [[2.89, 8.423, 5.966], [7.888, 6.806, 6.315], [8.286, 2.009, 7.293], [9.665, 8.575, 5.818], [4.387, 8.602, 5.391], [6.438, 0.672, 13.528], [6.776, 9.222, 8.848], [4.073, 3.098, 10.126], [9.942, 7.403, 13.74], [8.072, 8.752, 7.984], [10.121, 0.616, 15.71], [9.968, 3.764, 9.898], [1.938, 3.24, 7.034], [7.356, 0.049, 9.556], [10.36, 5.853, 17.608], [9.447, 5.307, 10.065], [1.843, 8.073, 8.508], [3.144, 2.26, 6.554], [10.164, 7.972, 15.228], [1.388, 6.0, 6.508], [6.414, 2.155, 10.672], [4.971, 0.527, 5.801], [3.115, 10.298, 11.258], [1.742, 9.541, 5.609], [8.174, 5.144, 11.132], [8.966, 5.626, 8.503], [10.359, 6.365, 10.874], [6.915, 5.594, 11.974], [0.643, 9.047, 7.966], [0.4, 2.81, 6.729], [10.297, 2.201, 10.156], [2.182, 4.626, 6.271], [4.111, 7.879, 11.705], [6.817, 4.971, 13.468], [7.006, 9.18, 5.556], [5.868, 2.868, 6.246], [1.496, 6.551, 8.04], [10.315, 5.756, 6.211], [2.759, 8.785, 11.362], [6.222, 8.218, 9.999], [8.16, 8.385, 6.39], [7.512, 0.968, 10.862], [7.09, 0.088, 12.133], [10.125, 0.452, 6.339], [8.85, 5.644, 6.879], [1.364, 2.105, 10.711], [0.329, 9.528, 6.429], [2.166, 8.082, 10.028], [4.987, 1.571, 8.305], [9.052, 1.581, 11.063], [1.621, 8.422, 12.458], [9.874, 1.693, 7.31], [7.226, 2.152, 13.7], [6.529, 7.218, 12.567], [2.157, 7.042, 5.531], [5.657, 5.772, 10.926], [5.515, 7.402, 11.189], [2.11, 4.495, 11.119], [10.329, 9.598, 15.272], [5.635, 9.435, 7.721], [4.702, 1.822, 6.712], [6.578, 3.609, 8.607], [3.113, 8.473, 7.584], [1.6, 4.244, 12.665], [4.87, 1.009, 13.539], [1.97, 3.516, 8.618], [2.451, 3.277, 10.134], [10.328, 1.296, 8.795], [8.047, 4.34, 6.415], [5.487, 2.646, 9.435], [7.188, 3.207, 7.137], [5.518, 9.542, 6.108], [3.484, 2.099, 21.781], [10.483, 0.629, 23.174], [9.034, 3.046, 13.839], [6.979, 2.099, 21.786], [5.228, 4.586, 23.551], [5.234, 7.028, 23.602], [4.827, 0.494, 19.302], [5.235, 9.836, 23.547], [1.902, 5.878, 19.267], [10.478, 8.349, 18.16], [10.156, 1.142, 18.971], [3.511, 4.587, 19.456], [7.257, 1.219, 19.029], [0.013, 4.838, 19.478], [10.48, 4.627, 21.594], [10.478, 7.35, 21.789], [10.489, 9.878, 21.59], [5.88, 1.568, 16.559], [1.736, 9.833, 23.545], [5.287, 7.5, 17.561], [3.481, 4.628, 21.596], [1.884, 7.481, 17.982], [10.481, 2.102, 21.788], [7.019, 5.156, 19.415], [6.905, 10.159, 14.684], [3.482, 7.348, 21.791], [8.729, 4.586, 23.55], [8.689, 0.863, 16.577], [6.986, 7.346, 21.783], [2.56, 6.01, 15.119], [6.761, 9.811, 19.482], [1.828, 8.565, 19.962], [1.736, 1.775, 23.598], [3.484, 0.629, 23.172], [1.572, 1.981, 18.266], [8.728, 7.031, 23.609], [8.96, 7.529, 16.182], [9.176, 3.951, 15.537], [8.841, 3.504, 19.925], [3.488, 9.873, 21.591], [6.982, 5.88, 23.178], [8.73, 3.216, 22.076], [3.476, 2.997, 18.069], [5.206, 8.596, 19.962], [3.513, 8.703, 18.037], [5.859, 7.239, 15.732], [6.98, 0.631, 23.177], [8.731, 8.466, 22.074], [5.259, 3.507, 19.985], [1.729, 4.583, 23.55], [8.736, 9.839, 23.542], [5.031, 5.856, 18.982], [8.661, 2.352, 18.22], [1.731, 8.464, 22.074], [8.658, 9.082, 19.89], [1.666, 3.38, 19.926], [2.086, 0.362, 19.211], [5.229, 1.78, 23.604], [5.231, 3.218, 22.076], [5.234, 8.464, 22.075], [1.725, 7.025, 23.604], [6.982, 9.876, 21.593], [10.477, 5.879, 23.179], [5.402, 2.137, 18.386], [3.397, 6.449, 16.933], [1.732, 3.217, 22.074], [3.479, 5.878, 23.181], [0.001, 3.414, 17.872], [8.73, 1.779, 23.603], [6.983, 4.624, 21.595], [0.12, 9.785, 19.533], [2.634, 3.27, 13.402], [0.917, 1.162, 16.536], [1.566, 5.799, 13.234], [5.872, 6.448, 14.223], [4.977, 3.216, 14.397], [8.929, 6.079, 19.607], [2.397, 0.877, 13.125], [1.204, 7.467, 15.812], [0.023, 4.535, 16.451], [7.062, 3.703, 18.022], [3.522, 9.719, 19.604], [4.314, 5.657, 14.244], [0.03, 3.761, 12.74], [6.928, 0.146, 16.317], [7.189, 6.823, 18.182], [10.058, 1.462, 14.325], [6.487, 9.386, 17.512], [1.618, 4.485, 15.808], [9.021, 7.118, 17.908], [0.512, 7.048, 12.41]]}, "structure_after_r2SCAN": {"cell_angstrom": [10.5, 10.5, 29.0], "elements": "Si O O O O Si Si O O O Si O Si O O Si Si O Si Si O O O O O O O Si O O Si O O O O O O O Si O Si Si O O Si O Si O O O O Si O O O O Si O O O Si O O Si O O Si O O Si Si Si O Hf Hf O O O O O O O O Hf O Hf O O O O O Hf O Hf O Hf O O O O O Hf Hf O O Hf Hf O O O O O Hf Hf O O O O Hf Hf O O O O Hf Hf O O O O Hf Hf O O Hf Hf O Hf Hf O O O Hf O O O Al Sr O Sr O Al O Al O O Al O O O O Al Al", "tags": "0000010110110111001010101011001011000011011001010110110111100001101001002212221211111122212121211221211122121112221111221221121112222221122122111111111111111111111", "positions_angstrom": [[2.89, 8.423, 5.966], [7.888, 6.806, 6.315], [8.286, 2.009, 7.293], [9.665, 8.575, 5.818], [4.387, 8.602, 5.391], [6.482, 0.642, 13.489], [6.776, 9.222, 8.848], [4.092, 3.103, 10.124], [9.969, 7.368, 13.693], [8.072, 8.752, 7.984], [10.233, 0.594, 15.588], [9.991, 3.759, 9.864], [1.938, 3.24, 7.034], [7.361, 0.06, 9.529], [10.444, 5.82, 17.507], [9.474, 5.298, 10.038], [1.843, 8.073, 8.508], [3.144, 2.26, 6.554], [10.246, 7.961, 15.159], [1.388, 6.0, 6.508], [6.423, 2.153, 10.666], [4.971, 0.527, 5.801], [3.128, 10.294, 11.248], [1.742, 9.541, 5.609], [8.195, 5.125, 11.085], [8.966, 5.626, 8.503], [10.378, 6.359, 10.849], [6.944, 5.576, 11.923], [0.643, 9.047, 7.966], [0.4, 2.81, 6.729], [10.313, 2.204, 10.147], [2.182, 4.626, 6.271], [4.132, 7.874, 11.69], [6.878, 4.95, 13.418], [7.006, 9.18, 5.556], [5.868, 2.868, 6.246], [1.496, 6.551, 8.04], [10.315, 5.756, 6.211], [2.778, 8.781, 11.353], [6.237, 8.203, 9.987], [8.16, 8.385, 6.39], [7.528, 0.97, 10.836], [7.105, 0.068, 12.086], [10.125, 0.452, 6.339], [8.85, 5.644, 6.879], [1.379, 2.11, 10.707], [0.329, 9.528, 6.429], [2.173, 8.077, 10.028], [4.987, 1.571, 8.305], [9.06, 1.6, 11.058], [1.653, 8.411, 12.458], [9.874, 1.693, 7.31], [7.279, 2.118, 13.664], [6.572, 7.196, 12.517], [2.157, 7.042, 5.531], [5.67, 5.755, 10.895], [5.527, 7.386, 11.166], [2.134, 4.514, 11.068], [10.47, 9.582, 15.147], [5.635, 9.435, 7.721], [4.702, 1.822, 6.712], [6.578, 3.609, 8.607], [3.113, 8.473, 7.584], [1.634, 4.24, 12.604], [4.914, 0.978, 13.528], [1.97, 3.516, 8.618], [2.47, 3.27, 10.116], [10.328, 1.296, 8.795], [8.047, 4.34, 6.415], [5.498, 2.642, 9.427], [7.188, 3.207, 7.137], [5.518, 9.542, 6.108], [3.634, 2.071, 21.671], [10.634, 0.601, 23.064], [9.086, 3.014, 13.755], [7.13, 2.071, 21.675], [5.379, 4.558, 23.44], [5.385, 7.0, 23.491], [4.981, 0.461, 19.226], [5.386, 9.808, 23.437], [2.026, 5.841, 19.158], [10.624, 8.326, 18.078], [10.304, 1.118, 18.85], [3.636, 4.545, 19.339], [7.408, 1.181, 18.917], [0.138, 4.805, 19.369], [10.631, 4.599, 21.484], [10.628, 7.322, 21.678], [10.639, 9.85, 21.479], [6.021, 1.522, 16.478], [1.887, 9.805, 23.435], [5.405, 7.469, 17.493], [3.631, 4.6, 21.485], [2.019, 7.461, 17.888], [10.632, 2.074, 21.677], [7.149, 5.116, 19.319], [6.983, 10.104, 14.606], [3.632, 7.32, 21.681], [8.88, 4.558, 23.439], [8.817, 0.826, 16.467], [7.136, 7.318, 21.672], [2.637, 5.999, 15.028], [6.912, 9.779, 19.378], [1.986, 8.55, 19.855], [1.886, 1.747, 23.487], [3.635, 0.601, 23.062], [1.701, 1.953, 18.142], [8.878, 7.003, 23.498], [9.056, 7.576, 16.148], [9.27, 3.885, 15.465], [8.979, 3.458, 19.814], [3.638, 9.845, 21.48], [7.132, 5.852, 23.068], [8.88, 3.188, 21.966], [3.614, 2.954, 17.958], [5.348, 8.562, 19.851], [3.65, 8.69, 17.937], [5.981, 7.192, 15.675], [7.131, 0.603, 23.066], [8.882, 8.438, 21.963], [5.398, 3.482, 19.874], [1.88, 4.555, 23.439], [8.886, 9.811, 23.431], [5.152, 5.812, 18.874], [8.79, 2.329, 18.091], [1.882, 8.436, 21.963], [8.812, 9.038, 19.789], [1.804, 3.341, 19.811], [2.233, 0.34, 19.081], [5.38, 1.752, 23.494], [5.381, 3.19, 21.966], [5.385, 8.436, 21.964], [1.876, 6.997, 23.493], [7.133, 9.848, 21.482], [10.627, 5.851, 23.069], [5.542, 2.094, 18.29], [3.502, 6.439, 16.836], [1.883, 3.189, 21.964], [3.629, 5.85, 23.071], [0.13, 3.391, 17.766], [8.88, 1.751, 23.493], [7.133, 4.596, 21.484], [0.273, 9.773, 19.43], [2.678, 3.269, 13.328], [1.037, 1.15, 16.4], [1.602, 5.788, 13.187], [5.962, 6.425, 14.166], [5.025, 3.217, 14.282], [9.058, 6.045, 19.535], [2.415, 0.858, 13.124], [1.289, 7.444, 15.719], [0.124, 4.507, 16.349], [7.197, 3.675, 17.917], [3.666, 9.695, 19.5], [4.391, 5.672, 14.151], [0.066, 3.762, 12.673], [7.062, 0.101, 16.228], [7.311, 6.802, 18.126], [10.144, 1.437, 14.201], [6.629, 9.35, 17.425], [1.726, 4.465, 15.734], [9.142, 7.108, 17.85], [0.546, 7.036, 12.365]]}, "run_times": ["melt and quench of 2 cells with the learned potential PET-MAD, 64 runs (163 atoms): 3,071 to 5,896 s each on 4 vCPUs (AMD EPYC, Intel Xeon).", "r²SCAN relaxation, 128 runs (163 atoms): 116 to 960 s each on 16 vCPUs (AMD EPYC, Intel Xeon).", "HSE06 single point, 4 runs (163 atoms): 497 to 855 s each on 16 vCPUs (AMD EPYC, Intel Xeon)."]}